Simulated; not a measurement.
{"formula": "CaMgGa2", "space_group": "P4/mmm", "property": "optical response and colour of a metal", "method": {"name": "r²SCAN", "program": "dft", "known_error": "In our tests on 21 metals, its reflectance near 633 nm missed the measured one by 4 percentage points in the median, but by 19 to 28 in copper, TiN and AuAl₂, and in an earlier test by 38 in VN."}, "notes": ["The spectrum is that of independent particles, without local fields or spin–orbit coupling. The free electrons' damping isn't calculated, but taken as 0.1 eV. The transitions between bands are smeared by 0.1 eV, and their lifetimes, which would smooth peaks and dips, are left out.", "A reflectance is a flat surface's at normal incidence, and the colour is that of its mirror reflection in daylight. They and ε are means over polarisations. The film is free-standing and has that mean ε, and the sunlight is AM1.5G. The sphere is far smaller than the wavelength, and a value for a range is a mean over photon energy. The dip is the lowest clear local minimum from 390 to 750 nm, and its place is only rough.", "The lowest plasmon is taken as the first energy at which ε₁ rises through zero with an ε₂ under 2, or under 5 if that zero is sharp. The strongest peak of energy loss can lie far higher. Over 8 eV ε₁ often grazes zero, so the plasmon can be many eV wide, and another zero could have counted. Its energy hasn't been tested against measurement."], "structure": {"cell": {"a": 3.467, "c": 6.998}, "sites": [["Ca", "1a", 0, 0, 0], ["Mg", "1b", 0, 0, 0.5], ["Ga", "2h", 0.5, 0.5, 0.2907]], "relaxed_in": "r²SCAN", "starting_structure": "a calculated one from the Alexandria database"}, "values": {"unscreened_plasma_energy_of_free_electrons_eV": 6.78, "least_unscreened_plasma_energy_over_polarisations_eV": 4.69, "polarisation_of_plasmon_and_onset": "across c", "lowest_plasmon_eV": 12.61, "interband_onset_eV": null, "reflectance_percent": {"450 nm": 50, "550 nm": 74, "633 nm": 82, "650 nm": 82}, "permittivity_at_633_nm": {"ε1": -18, "ε2": 12}, "dip_in_reflectance": {"wavelength_nm": 440, "reflectance_percent": 46}, "interband_ε2": {"0.5 eV": 60, "0.75 eV": 52, "1 eV": 35, "1.25 eV": 26, "1.5 eV": 23, "2 eV": 10, "3 eV": 12, "5 eV": 4.9}, "plasmonic_quality_−ε1/ε2_at_633_nm": 1.5, "colour_CIELAB": {"L*": 89, "a*": 0, "b*": 19, "C*": 19}, "sunlight_absorbed_by_an_opaque_piece_percent": 25, "daylight_through_a_10_nm_film_percent": 35, "width_of_hyperbolic_range_eV": 0.0, "absorption_of_a_small_sphere_in_water_um2_per_um3": {"400 to 700 nm": 21, "700 to 1350 nm": 2.0}, "mean_interband_ε2_from_800_to_2500_nm": 37}, "ground_state": {"method": "r²SCAN", "program": "dft", "energy_above_hull_meV_per_atom": 100, "magnetic_order": "none"}, "notes_on_the_results": {"notes": ["The free electrons' plasma energy is 6.78 eV (7.6 across c and 4.7 along c). The plasmon is given for light polarised across c, where the crystal conducts best. With the transitions between bands, the lowest plasmon lies at 12.61 eV, where that polarisation's ε₁ rises through zero and ε₂, with the free electrons' part, is 0.16.", "Up to 8 eV, the mean ε₂ of the transitions between bands has a local peak of 13 at 3.1 eV. For light polarised across c, the ε₂ of the transitions between bands is already over 1 at 0.3 eV, the lowest energy that is looked at, so no onset is given. A clear window, in which it stays under 1 just above the plasmon, is looked for only where the plasmon lies under 5 eV.", "At 633 nm, by axis, ε is −19 + 6.1i across c and −15 + 24i along c. Depending on the polarisation, it reflects 87% across c and 70% along c, a contrast of 17 points.", "Between 0.5 and 5 eV, a small sphere of it in water absorbs with its most prominent peak at 2.73 eV, where its cross-section for each volume is 38 μm² per μm³ and ε is −4.1 + 6.7i for the polarisation that absorbs most. By 5 eV that cross-section has risen further, to 97. The sphere's plasmon needs ε₁ near −3.5 and a small ε₂.", "From 0.92 eV to 1.47 eV, ε₁ is negative for one polarisation and positive for another, and that is the widest of several such stretches. But to count as hyperbolic it has to be larger in size than ε₂ in both, and no such range is 0.05 eV wide. Within that stretch it comes nearest at 1.20 eV, where ε is −60 + 28i across c and 16 + 33i along c.", "The remaining notes are on the crystal's structure and ground state.", "Another structure of this formula, one from Alexandria in space group Pnma, lies 73 meV per atom below the crystal."]}, "run_times": {"this_property": ["r²SCAN single point with independent-particle optics (4 atoms, 810 k-points, 405-point k-mesh for the optics, 55 bands, k·p interpolation between the k-points): 37 s on 4 vCPUs (Intel Xeon)."]}}